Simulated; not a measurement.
{"formula": "PdC6N4H8Cl2", "space_group": "P-1", "property": "refractive index and optical absorption", "method": {"name": "r²SCAN+rVV10 by independent particles, moved to HSE06's gap, without excitons, local fields, phonons or spin–orbit coupling", "program": "dft", "known_error": "In our tests on three crystals of molecules or rare-gas atoms the refractive index was 6 to 9% too high, partly because their relaxed cells are denser than the measured ones."}, "notes": ["If this gap lies between the filled and the empty d levels of Pd, excitations within that shell can absorb light far below it.", "The onsets rest on HSE06's gap, which is too narrow in such crystals, and leave out excitons, which lower a real edge and so take back much of that error, or reverse it. In our two tests, that gap lay 0.3 and 0.4 eV above the measured edge of absorption.", "Coordinates of k are in the reciprocal axes of the conventional cell.", "The remaining notes are on the crystal's structure and ground state.", "In a crystal of molecules, the gap in r²SCAN+rVV10 was typically 35 to 45% narrower than by G₀W₀ in our tests."], "caution": "Some of these results are doubtful; see the notes after them.", "structure": {"cell": {"a": 3.798, "b": 7.124, "c": 8.642, "alpha": 93.48, "beta": 101.39, "gamma": 91.6}, "sites": [["Pd", "1a", 0, 0, 0], ["C", "2i", 0.2908, 0.7707, 0.5873], ["C", "2i", 0.388, 0.6131, 0.6692], ["C", "2i", 0.4681, 0.9223, 0.6842], ["N", "2i", 0.3381, 0.1393, 0.1835], ["N", "2i", 0.3916, 0.3273, 0.1948], ["H", "2i", 0.1185, 0.776, 0.4726], ["H", "2i", 0.2694, 0.4031, 0.1048], ["H", "2i", 0.3197, 0.4653, 0.6432], ["H", "2i", 0.4659, 0.0707, 0.6679], ["Cl", "2i", 0.0294, 0.7303, 0.1386]], "relaxed_in": "r²SCAN+rVV10", "starting_structure": "a measured one from the Crystallography Open Database"}, "values": {"refractive_index_at_long_wavelengths": 1.81, "electronic_permittivity": 3.28, "refractive_index_at_589_nm": 1.85, "refractive_index_at_589_nm_by_polarisation": {"at 26° from a": 1.59, "at 45° from c": 1.94, "at 22° from b": 1.99}, "birefringence_at_long_wavelengths": 0.37, "birefringence_at_589_nm": 0.404, "abbe_number": 30, "onset_of_direct_absorption_at_1_per_μm_eV": 4.07, "onset_above_band_gap_eV": 0.35, "onset_of_direct_absorption_at_10_per_μm_eV": 5.69, "direct_absorption_at_589_nm_per_μm": 0, "efficiency_of_an_ideal_solar_cell_0.5_μm_thick_by_direct_absorption_percent": 0.1}, "ground_state": {"method": "r²SCAN+rVV10", "program": "dft", "energy_above_hull_meV_per_atom": 268, "magnetic_order": "none"}, "notes_on_the_results": {"notes": ["Every transition is moved up by 1.41 eV, which makes the least direct gap 3.72 eV, as in HSE06. That is also its band gap.", "The transition across r²SCAN+rVV10's least direct gap, at the zone-boundary point k = (0, 0.5, −0.5), is forbidden or nearly so: its Kane energy 2|p|²/m is under 0.01 eV. The first transition at that point whose mean Kane energy is 1 eV or more lies 2.50 eV higher.", "Direct absorption that is under 1 per μm, but can still matter in a thick piece, begins at the least direct gap of 3.72 eV.", "Some polarisation reaches 1 per μm at 3.88 eV, and at 4.14 eV all of them do, a spread of 0.26 eV. The first polarisation lies perpendicular to the ac plane and the last at 14° from c, 79° apart. In between, the strongest absorption falls back to 1.2 per μm, at 3.98 eV.", "Up to 11 eV, the mean ε₂, smoothed by 0.1 eV, has 5 peaks, of which the lowest in energy and the most prominent are 0.29 at 4.2 eV, 6.7 at 6.3 eV, 6.0 at 7.5 eV and 4.5 at 8.6 eV.", "Spin–orbit coupling, which is left out, narrows the band gap by 0.05 eV, and may move the onsets by as much.", "The remaining notes are on the crystal's structure and ground state.", "Its volume ends 6% smaller and its cell's a ends 7% shorter than in the measured structure from which it began. The calculation leaves out thermal and zero-point expansion."]}, "run_times": {"this_property": ["HSE06 single point with band energies (21 atoms, 54 k-points, bands at 7 k-points): 25 s on 16 vCPUs (AMD EPYC).", "r²SCAN+rVV10 single point with independent-particle optics (21 atoms, 84 k-points, 42-point k-mesh for the optics, 101 bands, k·p interpolation between the k-points): 25 s on 16 vCPUs (AMD EPYC).", "r²SCAN+rVV10 single point with independent-particle optics (21 atoms, 84 k-points, 1 k-point for the optics, 34 empty bands): 14 s on 16 vCPUs (AMD EPYC).", "Together these used 17 vCPU-minutes."]}}